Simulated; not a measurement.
{"formula": "KMgPO4·H2O", "space_group": "Pmn2_1", "property": "Bader charges", "method": {"name": "r²SCAN, with Bader's analysis of the density", "program": "our DFT code", "known_error": "In our tests on over 100 crystals, our DFT code's and VASP's mean charges of an element differed by 0.01 e in the median, and by about 0.3 e at most, in perchlorates, where our DFT code's match a calculation with all the electrons."}, "notes": ["Sites are numbered by element in the order of the structure's list, and are given only where an element's atoms differ by 0.05 e or more.", "A Bader charge is not an oxidation state: in a salt it's usually smaller, and in an alloy it also counts how the atoms share the space.", "Our own script averages the atoms' charges, and gives any maximum of the density on a bond between two like atoms of a non-metal or metalloid to those atoms.", "The remaining notes are on the crystal's structure and ground state.", "The gap in r²SCAN is typically 20 to 30% too narrow, by our tests."], "structure": {"cell": {"a": 5.575, "b": 8.227, "c": 4.753}, "sites": [["K", "2a", 0, 0.0414, 0], ["Mg", "2a", 0, 0.4831, 0.1261], ["H", "4b", 0.1394, 0.3017, 0.5499], ["P", "2a", 0, 0.7105, 0.5575], ["O", "2a", 0, 0.2887, 0.4278], ["O", "2a", 0, 0.6798, 0.8748], ["O", "2a", 0, 0.8915, 0.4952], ["O", "4b", 0.2204, 0.6239, 0.4174]], "relaxed_in": "r²SCAN", "starting_structure": "a measured one from the Crystallography Open Database"}, "values": {"mean_charges_e": {"K": 0.88, "Mg": 1.77, "H": 0.63, "P": 3.86, "O": -1.55}, "charges_of_unlike_sites_e": {"O1": -1.29, "O2": -1.61, "O3": -1.59, "O4": -1.64}, "mean_basin_volumes_Å3": {"K": 19.7, "Mg": 4.7, "H": 1.7, "P": 2.8, "O": 15.7}}, "ground_state": {"method": "r²SCAN", "program": "our DFT code", "energy_above_hull_meV_per_atom": 0, "magnetic_order": "none"}, "run_times": {"this_property": ["Our DFT code, r²SCAN single point with Bader charges (20 atoms, 180 k-points): 35 s on 4 vCPUs (AMD EPYC)."]}}